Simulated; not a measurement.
{"formula": "Pb2EuI6", "space_group": "R-3m", "property": "electric field gradients and quadrupole couplings", "method": {"name": "r²SCAN+rVV10", "program": "dft", "known_error": "In our tests on 74 crystals, none a known magnet or with a U, 83 quadrupole couplings lay typically 10% from the measured ones, but small ones can be far off, and in four salts with nearly degenerate d orbitals Fe's Mössbauer splittings were mostly 1.6 to 3 times too large."}, "notes": ["The gradients are for atoms at rest. Vzz is the tensor's principal value of largest size. A coupling is the size of eQVzz/h, for the isotope's tabulated quadrupole moment Q (Stone, IAEA, INDC(NDS)-0833, 2021). A site's number counts its element's sites in the structure's order.", "Spin–orbit coupling is left out, which can move the gradients at and beside Pb, Eu and I. In our tests it moved some heavy elements' by next to nothing, and Bi's in Bi₂Se₃ by over half.", "We haven't compared a gradient at Eu with measurement, so the known error doesn't cover it.", "We haven't compared a gradient at Pb with measurement, so the known error doesn't cover it.", "The gradients are those of the magnetic state, whose order, uneven filling of the orbitals or slight distortion can give a site a gradient or an asymmetry that the structure's symmetry forbids. Where it makes a site's atoms differ, the largest is given. An NQR line leaves out the hyperfine field of that order, which would split it.", "The remaining notes are on the crystal's structure and ground state.", "r²SCAN can make the volume of a compound of divalent Eu 5% too small.", "r²SCAN puts europium's filled 4f states too high, so the real gap may be much wider than r²SCAN's.", "With spin–orbit coupling a gap in r²SCAN+rVV10 is usually too narrow, so it needn't be nearer the real one than the gap without.", "r²SCAN+rVV10 can choose the wrong magnetic order, or give one to a crystal that really has none."], "caution": "The crystal's structure or ground state is in some doubt; see the notes after the results.", "values": {"sites": {"Pb": {"Vzz_1e21_V_per_m2": 1.94, "asymmetry": 0.0}, "Eu": {"Vzz_1e21_V_per_m2": 0.61, "asymmetry": 0.0, "isotope": "151Eu", "quadrupole_coupling_size_MHz": 13.3, "highest_NQR_line_MHz": 4.0}, "I1": {"Vzz_1e21_V_per_m2": 0.03, "asymmetry": 0.0, "Vzz_axis": "along c", "isotope": "127I", "quadrupole_coupling_size_MHz": 0.499, "highest_NQR_line_MHz": 0.15}, "I2": {"Vzz_1e21_V_per_m2": 0.028, "asymmetry": 0.0, "Vzz_axis": "along c", "isotope": "127I", "quadrupole_coupling_size_MHz": 0.46, "highest_NQR_line_MHz": 0.138}, "I3": {"Vzz_1e21_V_per_m2": -0.5, "asymmetry": 0.0, "Vzz_axis": "along c", "isotope": "127I", "quadrupole_coupling_size_MHz": 8.32, "highest_NQR_line_MHz": 2.5}}}, "structure": {"cell": {"a": 4.59, "c": 63.323}, "sites": [["Pb", "6c", 0, 0, 0.4447], ["Eu", "3a", 0, 0, 0], ["I", "6c", 0, 0, 0.0819], ["I", "6c", 0, 0, 0.1926], ["I", "6c", 0, 0, 0.3042]], "relaxed_in": "r²SCAN+rVV10", "starting_structure": "a calculated one, made by putting other elements into a structure from the Materials Project or the Crystallography Open Database and relaxing it with the learned potential PET-OMat"}, "ground_state": {"method": "r²SCAN+rVV10", "program": "dft", "energy_above_hull_meV_per_atom": 4, "magnetic_order": "ferromagnetic", "kind_of_order_is_decided_in_this_method": false}, "notes_on_the_results": {"notes": ["By Löwdin's projections, I1's p orbital along the axis of Vzz holds 1.76 electrons, and the two across it 1.75 each on average; I2's p orbital along the axis of Vzz holds 1.76 electrons, and the two across it 1.75 each on average; I3's p orbital along the axis of Vzz holds 1.78 electrons, and the two across it 1.76 each on average. These counts move charge from anions to cations, so they compare only between sites with like neighbours, and to about 0.03 electron. In our tests an imbalance of under 0.2 electron followed the gradient poorly.", "The remaining notes are on the crystal's structure and ground state.", "The magnetic order is undecided, since the lowest states are too close to rank with confidence."]}, "run_times": {"this_property": ["r²SCAN+rVV10 single point with electric field gradients (9 atoms, 128 k-points, spin-polarised): 19 s on 16 vCPUs (AMD EPYC).", "r²SCAN+rVV10 single point (9 atoms, 128 k-points, spin-polarised): 37 s on 16 vCPUs (Intel Xeon).", "Together these used 15 vCPU-minutes."]}}